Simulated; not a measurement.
{"formula": "Tm2S3", "space_group": "R-3c", "property": "Seebeck coefficient against doping and temperature", "of": {"carriers": "holes"}, "method": {"name": "Boltzmann equation at a constant relaxation time, on r²SCAN's bands with spin–orbit coupling", "program": "VASP 6.6.1 and BoltzTraP2 26.3.1", "known_error": "In our only tests with gaps over 1 eV in r²SCAN, on three oxides and TiCoSb, whose gaps reach 2.2 eV, it fell short of all 14 measured coefficients, typically by a third."}, "notes": ["The bands are VASP's, with its own PAW files, since our DFT code can't give spin–orbit coupling with the PAW files that we made to hold 4f in the core. So their gap without the coupling can differ from the ground state's.", "BoltzTraP2 interpolated the bands from 230 k-points that symmetry leaves distinct, and misses further points near the edges by about 2 meV.", "Each mass is that of one parabolic band with as many holes and the same conductivity or Seebeck coefficient.", "The values without an axis are for grains of all orientations side by side.", "While one sign of carrier conducts, the coefficient depends on how the relaxation time changes with energy, and not on its length. The second set of values has scattering in proportion to the density of states, which in doped crystals missed measurements by more, nearly always falling short, and sometimes had the wrong sign.", "Doping only moves the Fermi level in the static crystal's bands, which is crude at 10²¹ per cm³. Phonon drag and polarons are left out, and whether the crystal can be so doped or so heated isn't calculated.", "The remaining notes are on the crystal's structure and ground state.", "A real form can lie above another if it is made at high pressure or temperature. DFT can also misrank two forms, as r²SCAN puts rutile above anatase, and hcp Co above bcc.", "Tm is calculated as trivalent, with its 4f electrons held in the core, so their moment and levels are left out. Its PAW file is pslibrary's, regenerated with an added f projector that was set by agreement with VASP.", "Tm's empty 4f level may really lie below the conduction band, and narrow the gap.", "The gap in r²SCAN is usually too narrow, unless a real 4f level lies inside it."], "caution": "The crystal's structure or ground state is in some doubt; see the notes after the results.", "structure": {"cell": {"a": 6.765, "c": 18.269}, "sites": [["Tm", "12c", 0, 0, 0.1506], ["S", "18e", 0.3031, 0, 0.25]], "relaxed_in": "r²SCAN", "starting_structure": "a measured one from the Crystallography Open Database"}, "values": {"net_doping_per_cm3": [1e+18, 1e+19, 1e+20, 1e+21], "seebeck_coefficient_microvolt_per_K": {"300 K": [536, 342, 173, 75], "600 K": [675, 478, 289, 144], "900 K": [757, 559, 364, 190]}, "seebeck_coefficient_with_scattering_by_density_of_states_microvolt_per_K": {"300 K": [426, 236, 93, 2], "600 K": [561, 364, 180, 38], "900 K": [643, 446, 252, 85]}, "seebeck_coefficient_by_axis_microvolt_per_K": {"a": {"300 K": [548, 352, 173, 65], "600 K": [667, 470, 279, 129], "900 K": [745, 546, 351, 177]}, "c": {"300 K": [511, 321, 172, 96], "600 K": [692, 495, 310, 171], "900 K": [780, 582, 388, 211]}}, "conductivity_over_relaxation_time_1e18_per_ohm_m_s": {"300 K": [0.024, 0.24, 2.2, 16], "600 K": [0.018, 0.18, 1.7, 13], "900 K": [0.013, 0.13, 1.3, 11]}, "conductivity_over_relaxation_time_by_axis_1e18_per_ohm_m_s": {"a": {"300 K": [0.025, 0.25, 2.3, 16], "600 K": [0.018, 0.18, 1.7, 13], "900 K": [0.013, 0.13, 1.2, 10]}, "c": {"300 K": [0.024, 0.23, 1.8, 15], "600 K": [0.017, 0.17, 1.6, 14], "900 K": [0.013, 0.13, 1.3, 12]}}, "fermi_level_below_the_valence_band_top_eV": {"300 K": [-0.09, -0.03, 0.05, 0.18], "600 K": [-0.26, -0.14, -0.01, 0.14], "900 K": [-0.47, -0.29, -0.11, 0.09]}, "conductivity_mass_in_electron_masses": {"300 K": [1.2, 1.2, 1.3, 1.8], "600 K": [1.6, 1.6, 1.7, 2.2], "900 K": [2.2, 2.2, 2.2, 2.6]}, "seebeck_mass_in_electron_masses": {"300 K": [1.4, 1.4, 1.6, 2.6], "600 K": [2.0, 2.1, 2.2, 2.9], "900 K": [2.6, 2.6, 2.6, 2.9]}, "highest_power_factor_over_relaxation_time_1e10_W_per_m_K2_s": {"300 K": 8.7, "600 K": 27, "900 K": 38}, "doping_at_that_power_factor_per_cm3": {"300 K": 1e+21, "600 K": 1e+21, "900 K": 1e+21}, "seebeck_coefficient_at_that_power_factor_microvolt_per_K": {"300 K": 75, "600 K": 144, "900 K": 190}, "with_a_coefficient_of_at_least_100_microvolt_per_K": {"highest_power_factor_over_relaxation_time_1e10_W_per_m_K2_s": {"300 K": 7.1}, "doping_at_that_power_factor_per_cm3": {"300 K": 4e+20}, "seebeck_coefficient_at_that_power_factor_microvolt_per_K": {"300 K": 101}}, "gap_of_these_bands_eV": 2.87}, "ground_state": {"method": "r²SCAN", "program": "our DFT code", "energy_above_hull_meV_per_atom": 13, "magnetic_order_without_4f_moments": "none"}, "notes_on_the_results": {"notes": ["The bands have a gap of 2.87 eV, against a gap of 2.93 eV without spin–orbit coupling. The 4f electrons of Tm are held in the core. That leaves out their moments, which would scatter the carriers, and their levels, which may lie in the gap and trap them.", "Within 0.3 eV of their top, the valence bands have maxima at Γ (one valley), at Γ (one valley, 0.04 eV lower), at Γ (one valley, 0.17 eV lower) and at the zone-boundary point k = (0.5, 0, 0.5) (3 valleys, shared by 2 bands, 0.26 eV lower). Here k is in the reciprocal axes of the conventional cell. Valleys with a barrier of under 15 meV between them count as one.", "The highest power factor is sought among the dopings of 10¹⁷ to 10²¹ per cm³ that give the coefficient the carriers' own sign, and leave the Fermi level within 0.5 eV of the gap. At 300, 600 and 900 K it is still rising at one of those limits. At 300 K its coefficient is under 100 μV/K in size, so the carriers' own conduction of heat would leave a poor thermoelectric.", "The remaining notes are on the crystal's structure and ground state.", "The crystal lies 13 meV per atom above another structure of this formula, a measured one (COD 1537163) in space group Ia-3."]}, "run_times": {"this_property": ["VASP, r²SCAN single point, 2 runs (10 atoms): 36 s (25 k-points, light settings) and 1.8 min (108 k-points) on 4 vCPUs (AMD EPYC).", "VASP, r²SCAN single point with band energies (10 atoms, 50 k-points, bands at 51 k-points): 4.5 min on 4 vCPUs (AMD EPYC).", "VASP, r²SCAN+SOC single point with band energies, 3 runs (10 atoms, 50 k-points): from 7.7 min (bands at 28 k-points) to 28 min (bands at 127 k-points) on 16 vCPUs (Intel Xeon), summing to 58 min.", "BoltzTraP2, band interpolation and Boltzmann transport (10 atoms, 11 bands, 230 irreducible k-points): 7 s on 4 vCPUs (AMD EPYC).", "BoltzTraP2, band interpolation and search for valleys (10 atoms, 11 bands, 230 irreducible k-points): 3 s on 4 vCPUs (AMD EPYC).", "Together these used 16 vCPU-hours."]}}